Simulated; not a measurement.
{"formula": "KGdNb6Cl18", "space_group": "R3", "property": "electric field gradients and quadrupole couplings", "method": {"name": "r²SCAN+rVV10", "program": "dft", "known_error": "In our tests on 74 crystals, none a known magnet or with a U, 83 quadrupole couplings lay typically 10% from the measured ones, but small ones can be far off, and in four salts with nearly degenerate d orbitals Fe's Mössbauer splittings were mostly 1.6 to 3 times too large."}, "notes": ["The gradients are for atoms at rest. Vzz is the tensor's principal value of largest size. A coupling is the size of eQVzz/h, for the isotope's tabulated quadrupole moment Q (Stone, IAEA, INDC(NDS)-0833, 2021). A site's number counts its element's sites in the structure's order.", "Spin–orbit coupling is left out, which can move the gradients at and beside Gd. In our tests it moved some heavy elements' by next to nothing, and Bi's in Bi₂Se₃ by over half.", "The gradient at Gd is less sure than the known error says: in our tests on three metals, Gd's was 0.4 to 1.6 times the measured one.", "The gradients are those of the magnetic state, whose order, uneven filling of the orbitals or slight distortion can give a site a gradient or an asymmetry that the structure's symmetry forbids. Where it makes a site's atoms differ, the largest is given. An NQR line leaves out the hyperfine field of that order, which would split it.", "The remaining notes are on the crystal's structure and ground state.", "The gap of a halide in r²SCAN+rVV10 is typically 25 to 35% too narrow, by our tests.", "r²SCAN+rVV10 can choose the wrong magnetic order, or give one to a crystal that really has none."], "caution": "The crystal's structure or ground state is in some doubt; see the notes after the results.", "values": {"sites": {"K": {"Vzz_1e21_V_per_m2": 0.22, "asymmetry": 0.0, "isotope": "39K", "quadrupole_coupling_size_MHz": 0.323, "highest_NQR_line_MHz": 0.161}, "Gd": {"Vzz_1e21_V_per_m2": -0.97, "asymmetry": 0.0, "isotope": "155Gd", "quadrupole_coupling_size_MHz": 29.9, "highest_NQR_line_MHz": 14.9}, "Nb1": {"Vzz_1e21_V_per_m2": -5.75, "asymmetry": 0.2, "isotope": "93Nb", "quadrupole_coupling_size_MHz": 44.5, "highest_NQR_line_MHz": 7.39}, "Nb2": {"Vzz_1e21_V_per_m2": -5.07, "asymmetry": 0.26, "isotope": "93Nb", "quadrupole_coupling_size_MHz": 39.2, "highest_NQR_line_MHz": 6.5}, "Cl1": {"Vzz_1e21_V_per_m2": 10.1, "asymmetry": 0.27, "Vzz_axis": "towards a neighbouring Nb", "isotope": "35Cl", "quadrupole_coupling_size_MHz": 20.0, "highest_NQR_line_MHz": 10.1}, "Cl2": {"Vzz_1e21_V_per_m2": -8.56, "asymmetry": 0.57, "Vzz_axis": "at 87° to its shortest bond (to Nb)", "isotope": "35Cl", "quadrupole_coupling_size_MHz": 16.9, "highest_NQR_line_MHz": 8.91}, "Cl3": {"Vzz_1e21_V_per_m2": -8.9, "asymmetry": 0.52, "Vzz_axis": "at 90° to its shortest bond (to Nb)", "isotope": "35Cl", "quadrupole_coupling_size_MHz": 17.6, "highest_NQR_line_MHz": 9.18}, "Cl4": {"Vzz_1e21_V_per_m2": 9.31, "asymmetry": 0.56, "Vzz_axis": "towards a neighbouring Nb", "isotope": "35Cl", "quadrupole_coupling_size_MHz": 18.4, "highest_NQR_line_MHz": 9.67}, "Cl5": {"Vzz_1e21_V_per_m2": -8.66, "asymmetry": 0.61, "Vzz_axis": "at 86° to its shortest bond (to Nb)", "isotope": "35Cl", "quadrupole_coupling_size_MHz": 17.1, "highest_NQR_line_MHz": 9.07}, "Cl6": {"Vzz_1e21_V_per_m2": -7.93, "asymmetry": 0.64, "Vzz_axis": "at 88° to its shortest bond (to Nb)", "isotope": "35Cl", "quadrupole_coupling_size_MHz": 15.7, "highest_NQR_line_MHz": 8.36}}}, "structure": {"cell": {"a": 9.247, "c": 25.455}, "sites": [["K", "3a", 0, 0, -0.0007], ["Gd", "3a", 0, 0, 0.2765], ["Nb", "9b", 0.0379, 0.1975, 0.8244], ["Nb", "9b", 0.1749, 0.7058, 0.3981], ["Cl", "9b", 0.0354, 0.2526, 0.2177], ["Cl", "9b", 0.0457, 0.2331, 0.6675], ["Cl", "9b", 0.0571, 0.2454, 0.4451], ["Cl", "9b", 0.1177, 0.7062, 0.0047], ["Cl", "9b", 0.145, 0.7228, 0.7772], ["Cl", "9b", 0.1456, 0.7117, 0.555]], "relaxed_in": "r²SCAN+rVV10", "starting_structure": "a calculated one from the Materials Project"}, "ground_state": {"method": "r²SCAN+rVV10", "program": "dft", "energy_above_hull_meV_per_atom": 0, "magnetic_order": "ferromagnetic", "kind_of_order_is_decided_in_this_method": false}, "notes_on_the_results": {"notes": ["By Löwdin's projections, Cl1's p orbital along the axis of Vzz holds 1.72 electrons, and the two across it 1.88 each on average; Cl3's p orbital along the axis of Vzz holds 1.87 electrons, and the two across it 1.71 each on average; Cl4's p orbital along the axis of Vzz holds 1.73 electrons, and the two across it 1.89 each on average. These counts move charge from anions to cations, so they compare only between sites with like neighbours, and to about 0.03 electron. In our tests an imbalance of under 0.2 electron followed the gradient poorly.", "The remaining notes are on the crystal's structure and ground state.", "The magnetic order is undecided, since the lowest states are too close to rank with confidence. The spins lie 9.2 Å or more apart and hardly couple, so they would be paramagnetic at all but the lowest temperatures."]}, "run_times": {"this_property": ["r²SCAN+rVV10 single point with electric field gradients (26 atoms, 4×4×4 k-mesh, spin-polarised): 2.9 min on 16 vCPUs (Intel Xeon).", "r²SCAN+rVV10 single point (26 atoms, 4×4×4 k-mesh, spin-polarised): 4.3 min on 16 vCPUs (Intel Xeon).", "Together these used 1.9 vCPU-hours."]}}